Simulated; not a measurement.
{"material": "amorphous SiO₂/largely crystalline HfO₂ with an oxide layer of 75% Ge and 25% Mg", "family": "dipole layers between amorphous silica and largely crystalline hafnia", "design": {"dopant": "Mg", "codopant": "Ge", "share": 75}, "added_cations_1e14_per_cm2": {"Ge": 5.44, "Mg": 1.81}, "method": "Learned potentials made this structure. NEP89 quenched the two films, and PET-MAD relaxed them, and then, with every mass set to 25 u, melted the middle of the stack at 5000 K, held it at 3200 K for 4.5 ps, cooled it to 1400 K in 9 ps and then to 100 K, and relaxed it. r²SCAN at 500 eV (PAW, Γ point, dipole correction) then relaxed it for up to 12 steps, towards 0.12 eV/Å. Atoms tagged 0 stayed where the potentials put them, and those tagged 2 moved as one body. The undoped stacks' and crystalline oxides' values were calculated beforehand in the DFT code, with the same PAW files. A threshold shift is the vacuum step of a blank, which is the same stack with a layer of HfO₂, less this stack's.", "check_against_measurements": "This method missed its check: for six elements, differences between mean shifts were 0.32 V off, where 0.25 was allowed and predicting no change gives 0.44. That supports a large change's direction, and not its size. The other quantities are unchecked. No measured shift was compared for Ge.", "limits": "There is no silicon channel, gate metal or fixed charge, and the layer was put at the interface by hand. The potentials have no explicit long-range electrostatics. PET-MAD's energies favour large dipoles more than r²SCAN's do, so it probably exaggerates differences between layers. The slab's free faces can set its gap. The melt's height is fixed by an assumed volume for each oxide, which the added thickness mostly repeats.", "note": "This is one small glass. Its step scatters from glass to glass by 0.6 to 1.2 V, depending on the layer, so only the mean of many is a prediction. A state's shares are as the DFT code divides it among the atoms, and another division would give other shares.", "zero_of_the_shifts": "The blank only adds HfO₂ to HfO₂, which should shift nothing, yet its vacuum step lies 0.26 ± 0.05 V from that of the stack with no layer, for an unknown cause. So the zero of these shifts is unsure by about that much, and those from the blank were mostly more negative than the measured ones. This layer's mean shift is negative from the blank and positive from the stack with no layer, so the calculation doesn't show which way it moves a threshold.", "threshold_shift_of_all_cells_V": {"mean": -0.193, "standard_error": 0.07, "cells": 127, "mean_from_the_stack_with_no_layer": 0.063}, "r2SCAN": {"vacuum_step_hafnia_less_silica_eV": -0.819, "slab_gap_eV": 4.205, "highest_filled_state_shares": {"O": 0.95, "Si": 0.0, "Hf": 0.05, "Mg": 0.0, "Ge": 0.0}, "lowest_empty_state_shares": {"O": 0.62, "Si": 0.04, "Hf": 0.11, "Mg": 0.03, "Ge": 0.2}, "threshold_shift_V": -0.804, "largest_force_left_eV_per_angstrom": 0.115, "dopants": {"Ge": {"effective_coordination_number": 4.11, "oxygen_bond_angstrom": 1.767, "share_of_its_oxygens_on_Si": 0.3, "share_of_its_oxygens_on_Hf": 0.61}, "Mg": {"effective_coordination_number": 4.61, "oxygen_bond_angstrom": 2.081, "share_of_its_oxygens_on_Si": 0.3, "share_of_its_oxygens_on_Hf": 0.8}}, "Si_O_Si_bridges": 42, "oxygens_on_one_Si": 12, "O_O_bonds": 0}, "structure_from_the_learned_potentials": {"cell_angstrom": [10.5, 10.5, 29.0], "elements": "O Si O Si O O O Si Si Si Si O O O O O O O Si O O O O O O O O Si Si O O O Si Si Si Si O O O O O Si O Si Si O O Si O O O Si Si Si O O Si O O O O O O O O O O Si Si O O Si O O O O Hf O Hf O Hf O O O O O O O Hf O O O O Hf O Hf Hf Hf Hf Hf O O O O O O O O Hf Hf O O O O O O O O Hf Hf O O Hf O Hf O O Hf O Hf O Hf O O Hf O Hf O Hf Hf O Hf O O O O O O O Mg Mg Ge Ge Ge O O O O O O O Ge Ge O Ge O", "tags": "1110001101110111100011001101110100101100111100011110000000010000010000011221121111111212211212212211222212111121112221121222222221121121221211221111111111111111111111", "positions_angstrom": [[0.692, 5.339, 11.936], [3.409, 2.144, 12.017], [6.749, 2.606, 10.001], [8.991, 2.382, 6.463], [5.299, 9.043, 7.362], [9.316, 6.219, 5.377], [1.325, 3.225, 14.096], [8.802, 0.912, 11.766], [4.609, 7.704, 7.945], [0.783, 5.557, 10.264], [6.27, 2.427, 11.545], [2.002, 9.691, 10.011], [9.418, 9.768, 7.724], [10.047, 1.838, 12.287], [7.405, 5.549, 10.251], [1.457, 7.028, 10.007], [4.297, 5.162, 9.737], [3.86, 3.095, 8.25], [1.38, 1.75, 6.822], [6.755, 5.609, 5.37], [9.827, 7.817, 17.785], [4.562, 7.686, 9.579], [10.026, 8.776, 5.376], [5.055, 3.831, 6.111], [9.25, 3.693, 14.273], [8.721, 0.933, 10.129], [8.08, 2.36, 7.817], [4.487, 6.484, 10.684], [9.594, 8.47, 12.56], [9.003, 9.959, 12.437], [10.437, 7.407, 7.575], [7.401, 1.533, 12.303], [5.292, 5.45, 6.043], [2.692, 6.386, 6.394], [2.519, 0.651, 9.501], [8.342, 5.941, 9.003], [5.775, 6.696, 11.708], [9.826, 5.517, 9.62], [0.071, 2.704, 6.735], [8.96, 0.892, 5.758], [1.8, 4.409, 9.736], [9.336, 1.116, 16.479], [0.687, 8.468, 12.116], [1.09, 8.515, 10.559], [9.948, 10.167, 6.226], [8.339, 5.241, 7.562], [8.464, 3.611, 5.544], [7.571, 1.522, 9.109], [3.303, 1.544, 13.54], [3.305, 6.478, 11.792], [5.978, 3.764, 12.362], [4.161, 2.634, 6.728], [5.199, 0.071, 7.877], [8.218, 5.172, 5.943], [0.951, 0.298, 6.224], [2.693, 2.35, 6.057], [10.4, 7.28, 5.944], [2.547, 5.174, 7.487], [3.906, 0.121, 8.855], [10.142, 8.871, 9.959], [8.208, 7.57, 8.844], [5.4, 6.366, 7.41], [3.919, 6.022, 5.36], [6.625, 0.3, 8.585], [1.715, 1.569, 8.385], [2.456, 1.544, 10.853], [4.995, 1.237, 6.751], [9.597, 8.398, 8.574], [3.162, 4.442, 8.815], [3.12, 7.67, 7.288], [1.366, 6.71, 5.542], [7.39, 6.4, 11.66], [4.664, 6.714, 17.595], [1.808, 9.718, 23.636], [1.808, 6.22, 23.64], [8.188, 2.662, 19.374], [4.016, 4.473, 19.382], [1.806, 2.717, 23.636], [8.906, 8.103, 19.608], [7.196, 6.828, 16.49], [6.6, 9.966, 18.047], [2.819, 6.103, 19.582], [7.428, 8.479, 14.705], [7.019, 8.067, 18.708], [2.456, 8.523, 18.813], [4.213, 4.47, 21.627], [4.095, 4.011, 14.868], [9.462, 4.475, 21.625], [2.958, 7.968, 23.212], [5.082, 9.726, 19.613], [0.004, 9.664, 19.989], [9.466, 7.968, 21.627], [1.857, 6.822, 16.598], [2.955, 0.968, 23.209], [6.733, 0.97, 21.823], [3.393, 5.8, 16.07], [0.372, 9.718, 22.107], [5.623, 6.219, 22.111], [4.172, 7.814, 19.366], [1.297, 6.968, 18.455], [9.459, 0.974, 21.624], [1.488, 4.47, 21.822], [9.499, 9.722, 23.575], [9.497, 2.722, 23.576], [5.453, 9.186, 16.577], [9.5, 6.22, 23.582], [3.163, 3.757, 12.13], [9.794, 7.724, 13.988], [8.963, 7.673, 15.851], [9.488, 4.54, 19.43], [6.737, 4.471, 21.821], [5.384, 6.118, 19.989], [0.188, 2.718, 19.931], [9.397, 5.747, 15.582], [4.209, 0.969, 21.626], [7.06, 6.219, 23.639], [4.25, 9.72, 23.584], [8.477, 2.487, 16.516], [5.885, 4.915, 13.929], [8.204, 0.97, 23.208], [5.008, 6.666, 14.822], [4.25, 6.217, 23.58], [8.209, 7.969, 23.211], [1.492, 7.969, 21.82], [2.955, 4.467, 23.21], [7.056, 2.722, 23.637], [6.74, 7.968, 21.822], [5.619, 2.721, 22.11], [7.058, 9.718, 23.637], [9.603, 0.902, 19.564], [10.088, 1.0, 15.031], [5.62, 9.718, 22.111], [5.424, 2.771, 20.072], [8.044, 10.129, 19.536], [0.37, 2.72, 22.107], [10.472, 1.322, 17.687], [8.207, 4.47, 23.21], [1.484, 0.969, 21.82], [1.575, 2.921, 17.986], [0.372, 6.22, 22.111], [2.387, 2.058, 16.337], [6.716, 6.045, 18.311], [4.214, 7.975, 21.629], [4.246, 2.719, 23.579], [2.228, 5.768, 14.274], [8.562, 7.534, 11.664], [4.856, 1.663, 11.485], [0.054, 6.35, 19.995], [0.475, 4.594, 18.074], [9.745, 5.59, 13.62], [4.271, 1.116, 19.644], [6.58, 2.764, 18.717], [6.048, 7.899, 15.59], [2.88, 2.688, 14.815], [7.682, 5.666, 13.076], [8.282, 4.741, 17.713], [5.743, 4.205, 18.111], [6.858, 4.268, 15.396], [3.044, 4.398, 17.501], [2.964, 2.629, 19.354], [5.873, 1.349, 17.996], [10.316, 2.356, 13.934], [2.376, 5.246, 12.664], [8.124, 6.118, 19.769], [8.513, 4.198, 15.968], [8.39, 10.35, 16.85]]}, "structure_after_r2SCAN": {"cell_angstrom": [10.5, 10.5, 29.0], "elements": "O Si O Si O O O Si Si Si Si O O O O O O O Si O O O O O O O O Si Si O O O Si Si Si Si O O O O O Si O Si Si O O Si O O O Si Si Si O O Si O O O O O O O O O O Si Si O O Si O O O O Hf O Hf O Hf O O O O O O O Hf O O O O Hf O Hf Hf Hf Hf Hf O O O O O O O O Hf Hf O O O O O O O O Hf Hf O O Hf O Hf O O Hf O Hf O Hf O O Hf O Hf O Hf Hf O Hf O O O O O O O Mg Mg Ge Ge Ge O O O O O O O Ge Ge O Ge O", "tags": "1110001101110111100011001101110100101100111100011110000000010000010000011221121111111212211212212211222212111121112221121222222221121121221211221111111111111111111111", "positions_angstrom": [[0.672, 5.279, 11.886], [3.388, 2.074, 12.006], [6.75, 2.566, 10.009], [8.991, 2.382, 6.463], [5.299, 9.043, 7.362], [9.316, 6.219, 5.377], [1.252, 3.09, 14.014], [8.766, 0.807, 11.728], [4.609, 7.704, 7.945], [0.779, 5.529, 10.236], [6.241, 2.322, 11.533], [1.996, 9.65, 9.975], [9.418, 9.768, 7.724], [9.988, 1.751, 12.248], [7.407, 5.503, 10.233], [1.472, 6.996, 9.988], [4.304, 5.158, 9.716], [3.86, 3.095, 8.25], [1.38, 1.75, 6.822], [6.755, 5.609, 5.37], [9.605, 7.712, 17.727], [4.545, 7.68, 9.577], [10.026, 8.776, 5.376], [5.055, 3.831, 6.111], [9.189, 3.611, 14.238], [8.719, 0.874, 10.094], [8.08, 2.36, 7.817], [4.478, 6.469, 10.675], [9.599, 8.379, 12.543], [8.979, 9.851, 12.385], [10.437, 7.407, 7.575], [7.349, 1.386, 12.268], [5.292, 5.45, 6.043], [2.692, 6.386, 6.394], [2.505, 0.623, 9.493], [8.342, 5.941, 9.003], [5.776, 6.668, 11.672], [9.831, 5.509, 9.58], [0.071, 2.704, 6.735], [8.96, 0.892, 5.758], [1.798, 4.379, 9.713], [9.158, 0.991, 16.392], [0.696, 8.411, 12.106], [1.098, 8.476, 10.55], [9.948, 10.167, 6.226], [8.339, 5.241, 7.562], [8.464, 3.611, 5.544], [7.578, 1.508, 9.103], [3.291, 1.467, 13.52], [3.306, 6.405, 11.793], [5.952, 3.65, 12.357], [4.161, 2.634, 6.728], [5.199, 0.071, 7.877], [8.218, 5.172, 5.943], [0.951, 0.298, 6.224], [2.693, 2.35, 6.057], [10.4, 7.28, 5.944], [2.547, 5.174, 7.487], [3.906, 0.121, 8.855], [10.146, 8.84, 9.962], [8.208, 7.57, 8.844], [5.4, 6.366, 7.41], [3.919, 6.022, 5.36], [6.625, 0.3, 8.585], [1.715, 1.569, 8.385], [2.414, 1.492, 10.854], [4.995, 1.237, 6.751], [9.597, 8.398, 8.574], [3.162, 4.442, 8.815], [3.12, 7.67, 7.288], [1.366, 6.71, 5.542], [7.381, 6.32, 11.662], [4.461, 6.622, 17.519], [1.541, 9.6, 23.557], [1.542, 6.103, 23.561], [7.946, 2.552, 19.289], [3.787, 4.365, 19.319], [1.539, 2.6, 23.558], [8.653, 7.99, 19.536], [7.032, 6.804, 16.421], [6.382, 9.85, 17.938], [2.591, 5.997, 19.51], [7.325, 8.326, 14.52], [6.754, 7.966, 18.665], [2.234, 8.418, 18.739], [3.946, 4.353, 21.548], [3.965, 3.93, 14.837], [9.195, 4.358, 21.546], [2.692, 7.851, 23.133], [4.839, 9.62, 19.501], [-0.238, 9.549, 19.909], [9.199, 7.85, 21.548], [1.657, 6.707, 16.541], [2.688, 0.851, 23.13], [6.466, 0.853, 21.744], [3.214, 5.722, 16.029], [0.106, 9.601, 22.028], [5.356, 6.102, 22.032], [3.94, 7.704, 19.304], [1.073, 6.872, 18.389], [9.192, 0.857, 21.545], [1.221, 4.353, 21.743], [9.232, 9.605, 23.496], [9.23, 2.605, 23.497], [5.314, 9.108, 16.397], [9.234, 6.102, 23.503], [3.161, 3.694, 12.1], [9.778, 7.654, 13.981], [8.825, 7.579, 15.782], [9.256, 4.426, 19.347], [6.47, 4.354, 21.742], [5.153, 5.992, 19.903], [-0.056, 2.604, 19.853], [9.252, 5.66, 15.551], [3.942, 0.852, 21.547], [6.793, 6.102, 23.56], [3.983, 9.603, 23.505], [8.314, 2.368, 16.412], [5.763, 4.835, 13.886], [7.937, 0.853, 23.129], [4.861, 6.577, 14.729], [3.983, 6.1, 23.501], [7.942, 7.852, 23.132], [1.226, 7.852, 21.742], [2.688, 4.35, 23.132], [6.79, 2.604, 23.559], [6.473, 7.851, 21.743], [5.352, 2.604, 22.031], [6.792, 9.601, 23.558], [9.374, 0.788, 19.485], [9.955, 0.88, 14.965], [5.354, 9.601, 22.032], [5.181, 2.65, 19.989], [7.813, 10.031, 19.42], [0.103, 2.603, 22.028], [10.276, 1.192, 17.612], [7.94, 4.353, 23.131], [1.217, 0.852, 21.741], [1.359, 2.803, 17.91], [0.105, 6.103, 22.032], [2.226, 1.938, 16.283], [6.496, 5.947, 18.203], [3.948, 7.858, 21.55], [3.98, 2.602, 23.5], [2.07, 5.686, 14.22], [8.602, 7.402, 11.653], [4.82, 1.576, 11.445], [-0.185, 6.232, 19.909], [0.238, 4.453, 17.983], [9.737, 5.502, 13.626], [4.026, 0.998, 19.558], [6.337, 2.649, 18.638], [5.923, 7.831, 15.417], [2.787, 2.578, 14.79], [7.617, 5.57, 13.07], [8.071, 4.636, 17.634], [5.516, 4.1, 18.038], [6.733, 4.216, 15.345], [2.819, 4.305, 17.435], [2.725, 2.524, 19.29], [5.648, 1.229, 17.912], [10.225, 2.252, 13.9], [2.343, 5.167, 12.627], [7.882, 6.007, 19.681], [8.385, 4.092, 15.912], [8.197, 10.228, 16.735]]}, "run_times": ["melt and quench of 2 cells with the learned potential PET-MAD, 64 runs (166 atoms): 1,960 to 6,501 s each on 4 vCPUs (AMD EPYC, Intel Xeon).", "r²SCAN relaxation, 128 runs (166 atoms): 92 to 930 s each on 16 vCPUs (AMD EPYC, Intel Xeon).", "HSE06 single point, 4 runs (166 atoms): 463 to 975 s each on 16 vCPUs (AMD EPYC, Intel Xeon)."]}